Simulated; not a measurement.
{"formula": "MgTaIrZn", "space_group": "F-43m", "property": "relaxed structure and formation energy", "method": {"name": "r²SCAN", "program": "dft", "known_error": "On alloys and other crystals with few anions or none in our tests, it missed measured formation enthalpies by 0.05 eV per atom and volumes by 1.5% on average. Its competing phases and elements may have used any of our builds. Put on one zero, their energies agreed within 0.13 meV per atom in nine of ten, but about one magnetic run in fifty ended in another state."}, "notes": ["A learned potential took the relaxation's first steps, and DFT finished it. No distortion of lower symmetry was looked for, except any that an order of spins or orbitals brings, so the crystal may be unstable against one.", "The values with spin–orbit coupling rest on a further run, with no atom moved. All the others leave it out.", "The hull is built from a list of measured and predicted phases of these elements, in the same method. Most of those were relaxed by a learned potential and then loosely by DFT, which in a few left the potential's cell as it was.", "In our tests the cohesive energies of 22 transition metals missed by 0.4 eV per atom on average, and a compound carries its elements' errors in proportion.", "Our list of phases has no other structure of this formula, so none was compared.", "In an intermetallic compound, boride, carbide or silicide of a transition metal, the gap in r²SCAN can be too wide as well as too narrow."], "caution": "Some of these results are doubtful; see the notes after them.", "structure": {"cell": {"a": 6.286}, "sites": [["Mg", "4a", 0, 0, 0], ["Ta", "4b", 0.5, 0.5, 0.5], ["Ir", "4c", 0.25, 0.25, 0.25], ["Zn", "4d", 0.75, 0.75, 0.75]], "relaxed_in": "r²SCAN", "before_relaxation": {"source": "a calculated one from the Open Quantum Materials Database", "space_group": "F-43m", "cell": {"a": 6.329}, "sites": [["Mg", "4a", 0, 0, 0], ["Ta", "4b", 0.5, 0.5, 0.5], ["Ir", "4c", 0.25, 0.25, 0.25], ["Zn", "4d", 0.75, 0.75, 0.75]]}}, "values": {"formation_energy_eV_per_atom": -0.377, "energy_above_hull_meV_per_atom": 98, "cohesive_energy_eV_per_atom": 4.94, "band_gap_eV": 0.09, "gap_is_direct": false, "least_direct_gap_eV": 0.99, "density_g_per_cm3": 12.38, "volume_Å3_per_atom": 15.52, "magnetic_order": "none", "formation_energy_with_spin_orbit_eV_per_atom": -0.378, "band_gap_with_spin_orbit_eV": 0.1, "least_direct_gap_with_spin_orbit_eV": 0.93, "dimensions_of_bonding": 3, "is_polar": false, "nearest_neighbours_Å": {"Mg–Ir": 2.72, "Mg–Zn": 2.72, "Ta–Ir": 2.72}, "neighbours": {"Mg": "4 Ir at 2.72 Å, 4 Zn at 2.72 Å and 6 Ta at 3.14 Å", "Ta": "4 Ir at 2.72 Å, 4 Zn at 2.72 Å and 6 Mg at 3.14 Å", "Ir": "4 Mg at 2.72 Å, 4 Ta at 2.72 Å and 6 Zn at 3.14 Å", "Zn": "4 Mg at 2.72 Å, 4 Ta at 2.72 Å and 6 Ir at 3.14 Å"}, "lowest_mixture_of_other_formulas": [{"formula": "Mg2IrZn3", "space_group": "R-3m", "share_of_atoms": 0.5, "formation_energy_eV_per_atom": -0.386, "structure_is_from": "Alexandria"}, {"formula": "Ta3Ir", "space_group": "Pm-3n", "share_of_atoms": 0.293, "formation_energy_eV_per_atom": -0.542, "structure_is_by_analogy": true}, {"formula": "Mg2TaIr3", "space_group": "Cmmm", "share_of_atoms": 0.179, "formation_energy_eV_per_atom": -0.649, "structure_is_from": "Alexandria"}, {"formula": "Mg44Ir7", "space_group": "F-43m", "share_of_atoms": 0.027, "formation_energy_eV_per_atom": -0.228, "structure_is_from": "the Materials Project"}], "energy_above_that_mixture_meV_per_atom": 98}, "notes_on_the_results": {"notes": ["With a gap as narrow as this crystal's, r²SCAN can put the wrong valley lowest, as it does in Ge.", "The formation energy is relative to hcp Mg, bcc Ta, fcc Ir and hcp Zn.", "No lower state came from starting with parallel spins.", "The band gap is indirect, from L to X. The least direct gap lies at a point near k = (1, 0.21, 0.21). Here k is in the reciprocal axes of the conventional cell."]}, "run_times": {"relaxation_and_ground_state": ["The learned potential PET-MAD, first guess at the structure, which DFT may not use (4 atoms): 11 s on 4 vCPUs (AMD EPYC).", "r²SCAN single point, 6 runs (4 atoms): from 5 s (8×8×8 k-mesh, light settings) to 8 s (864 k-points) on 4 vCPUs (Intel Xeon), summing to 38 s.", "r²SCAN relaxation, 2 runs (4 atoms): 9 s (7×7×7 k-mesh, 5 steps) and 18 s (15×15×15 k-mesh, 4 steps) on 4 vCPUs (Intel Xeon).", "r²SCAN single point with band energies, 3 runs (4 atoms, 7×7×7 k-mesh): from 5 s (bands at 13 k-points) to 7 s (bands at 74 k-points) on 4 vCPUs (Intel Xeon), summing to 18 s.", "r²SCAN+SOC single point with band energies (4 atoms, 6×6×6 k-mesh, bands at 10 k-points): 6 s on 4 vCPUs (Intel Xeon).", "Together these used 6.7 vCPU-minutes."]}}